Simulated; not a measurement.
{"what": "Decomposition of HCOOH in the gas", "formula": "CH2O2", "about": "The first step by which one uncharged molecule falls into two, in the gas, which competes with atomic layer deposition. Routes of several steps, chains of radicals, reactions between molecules and those on surfaces weren't searched, and any of them can be far faster. The molecule is a precursor, a co-reactant or a possible by-product of a cycle that deposits a conductor, and may never have been made. Formulas show which atoms are joined, and no multiple bonds.", "method": {"program": "The DFT code, in Gaussian basis sets, with all electrons and scalar relativity (X2C), but for the values that are marked as in plane waves.", "search": "The learned potential OrbMol-v2 searched each species' shapes, conformers and spins. It also ranked the breaking of every bond outside a ring, and the usual eliminations, in which an atom or group moves through a ring of up to six to another that then leaves. It sought the saddles of up to six with low products. DFT followed the loss of each ligand from a metal, and what the potential found likeliest of the rest. Retro-ene steps, those that break two bonds of a ring, and most within one alkyl group weren't searched.", "structures": "The lowest few forms of each low spin, and the saddles, were relaxed in PBE0-D3(BJ), which also gave the harmonic vibrations. That used x2c-TZVPPall on C and H, and the energies' basis on other atoms.", "energies": "Single points on those structures, each with a search for lower electronic states, in x2c-TZVPPall (quadruple zeta from K on) with added diffuse functions, and with no counterpoise correction. Open shells are unrestricted, and so is a singlet where that lowers it. Each species has the spin that is lowest in ωB97M-V, which is the main method, and a saddle has the molecule's. ωB97M(2) is a double hybrid, which can fail badly for a partly filled d shell.", "CCSD(T)": "On restricted Hartree–Fock orbitals, in x2c-TZVPPall, plus MP2's change on going to x2c-QZVPPall with added diffuse functions. Hf to Hg instead have cc-pwCVTZ-PP and cc-pwCVQZ-PP, with core potentials. The valence is correlated, with any shells just under it. It isn't extrapolated to a complete basis.", "plane_waves": "Four functionals that are used on metals' surfaces are shown for comparison, and enter no rate. They are PAW single points on the same structures and spins, with 10 Å or more between periodic images, and cutoffs centred on 510 or 570 eV. RPBE has no dispersion, and optB88-vdW is close kin to rev-vdW-DF2, so their agreement shows little.", "thermal_terms": "An ideal gas of rigid rotors with unscaled harmonic vibrations, in one conformer. The entropy of modes under about 100 cm⁻¹ is damped by Grimme's formula. All the methods share these terms, and the spin–orbit shift.", "charges_and_bond_orders": "Intrinsic charges come from the DFT code's own form of intrinsic atomic orbitals, and bond orders are Wiberg–Mayer indices in similar orbitals.", "rates": "A channel with a saddle has transition-state theory's rate, with no tunnelling. One without is a rough ceiling, as no path was calculated: the equilibrium constant, times the rate at which its products would rejoin at every collision of hard spheres 5 Å across. That ceiling and kT/h cap every channel. A barrier to rejoining, a change of spin or the need to line up can make the real rate lower by powers of ten. Each is then slowed to 100 Pa of N2 by Lindemann and Hinshelwood's formula, with strong collisions and harmonic states. They're forward rates alone, and an error of 10 kJ/mol changes one 8-fold at 300 °C. The shared entropies' error can be tenfold too, and isn't in the spread."}, "check_against_measurements": "A check on 9 measured activation energies (of β-hydride elimination from alkyls of B, Al and Ga, and of the decay of SiH4, Si2H6 and GeH4) missed its marks, as only 5 gave a saddle in PBE0. With ωB97M-V added for such saddles, 9 of the same cases give one, and ωB97M-V is off by a mean of 10 kJ/mol (6.3%), and most on Si2H6, whose saddle lies under its products. Its changes between like molecules are 83% off, and too few are clear for a verdict. On 36 measured main-group bond enthalpies (nearly all to H, halogens or alkyls, and none of them to Ga or In), ωB97M-V is off by a mean of 10 kJ/mol (3.1%), and passes the marks that were set beforehand. Those had too few cases like this molecule's fastest channel to check it. Against 5 measured rates of silanes' and aluminium alkyls' eliminations at high pressure, the rates were off by a mean factor of 18.1 in ωB97M-V, 19.8 in PBE0-D3(BJ) and 86.0 in r²SCAN-D4. As free-energy barriers, in ωB97M-V, 8 differences between them of over 0.2 eV (0.68 on average) were 29% off, and 100% had the right sign. So ωB97M-V missed our pass mark (tenfold, with differences under 50% off and 85% right in sign). No transition metal's rate was checked, nor the slowing at low pressure.", "searched": {"starts_of_the_molecule": 24, "channels_ranked_by_the_learned_potential": 6, "saddles_sought": 2, "saddles_that_it_found": 2}, "channels": [{"reaction": "HCOOH → H2O + CO", "how": "H and O join and leave the same C", "products_less_the_molecule": {"enthalpy_at_298_K_kJ_per_mol": {"ωB97M-V": 31.1, "PBE0-D3(BJ)": 65.6, "r²SCAN-D4": 65.4, "ωB97M(2)": 27.6, "CCSD(T)": 20.9}, "agreement": "They agree on its sign, and span 45 kJ/mol, or 143% of ωB97M-V's.", "the_same_in_plane_waves": {"rev-vdW-DF2": 63.7, "r²SCAN+rVV10": 67.1, "optB88-vdW": 58.0, "RPBE": 43.7}, "PBE0-D3(BJ)_entropy_at_298_K_and_1_bar_J_per_mol_K": 138}, "saddle": {"notes": "It's the lowest of 16 tries with the learned potential, refined in PBE0-D3(BJ). It was followed downhill to both sides in PBE0-D3(BJ).", "over_the_molecule": {"enthalpy_at_298_K_kJ_per_mol": {"ωB97M-V": 280.7, "PBE0-D3(BJ)": 286.3, "r²SCAN-D4": 269.2, "ωB97M(2)": 278.6, "CCSD(T)": 279.4}, "agreement": "They agree on its sign, and span 17 kJ/mol, or 6% of ωB97M-V's.", "the_same_in_plane_waves": {"rev-vdW-DF2": 252.7, "r²SCAN+rVV10": 270.4, "optB88-vdW": 252.3, "RPBE": 247.1}, "PBE0-D3(BJ)_entropy_at_298_K_and_1_bar_J_per_mol_K": 18}, "in_PBE0-D3(BJ)": {"imaginary_wavenumber_cm⁻¹": 1658, "breaking": [{"bond": "C–H", "length_Å": 1.16, "PBE0_order": 0.68}, {"bond": "C–O", "length_Å": 1.846, "PBE0_order": 0.61}], "forming": [{"bond": "O–H", "length_Å": 1.394, "PBE0_order": 0.19}], "atoms_Å": "O 0.000 0.000 0.000; C 0.151 -0.236 -1.105; H 0.544 -0.384 -2.186; O 1.086 0.900 -2.220; H 1.981 1.039 -1.888"}}, "forward_rate_at_300_°C": {"log10_per_s_in_100_Pa_of_N2": {"ωB97M-V": -13.2, "PBE0-D3(BJ)": -13.6, "r²SCAN-D4": -12.2, "ωB97M(2)": -13.0, "CCSD(T)": -13.1}, "in_ωB97M-V": {"at_high_pressure": {"log10_per_s": -11.5, "Arrhenius_energy_kJ_per_mol": 288, "log10_of_the_prefactor_per_s": 14.7}, "log10_of_the_share_of_10_Pa_of_this_reactant_that_this_step_alone_would_split_at_equilibrium": 0.0}}}, {"reaction": "HCOOH → CO2 + H2", "how": "H moves from C to H through a ring of 4 atoms, and the bond between that H and O breaks", "products_less_the_molecule": {"enthalpy_at_298_K_kJ_per_mol": {"ωB97M-V": -9.1, "PBE0-D3(BJ)": -3.9, "r²SCAN-D4": -19.4, "ωB97M(2)": -16.4, "CCSD(T)": -14.8}, "agreement": "They agree on its sign, and span 15 kJ/mol, or 168% of ωB97M-V's.", "the_same_in_plane_waves": {"rev-vdW-DF2": -23.3, "r²SCAN+rVV10": -17.9, "optB88-vdW": -28.1, "RPBE": -35.9}, "PBE0-D3(BJ)_entropy_at_298_K_and_1_bar_J_per_mol_K": 96}, "saddle": {"notes": "It's the lowest of 16 tries with the learned potential, refined in PBE0-D3(BJ). It was followed downhill to both sides in PBE0-D3(BJ).", "over_the_molecule": {"enthalpy_at_298_K_kJ_per_mol": {"ωB97M-V": 286.3, "PBE0-D3(BJ)": 274.1, "r²SCAN-D4": 261.4, "ωB97M(2)": 287.8, "CCSD(T)": 290.8}, "agreement": "They agree on its sign, and span 29 kJ/mol, or 10% of ωB97M-V's.", "the_same_in_plane_waves": {"rev-vdW-DF2": 248.5, "r²SCAN+rVV10": 261.3, "optB88-vdW": 254.3, "RPBE": 245.1}, "PBE0-D3(BJ)_entropy_at_298_K_and_1_bar_J_per_mol_K": -1}, "in_PBE0-D3(BJ)": {"imaginary_wavenumber_cm⁻¹": 2129, "breaking": [{"bond": "C–H", "length_Å": 1.425, "PBE0_order": 0.4}, {"bond": "O–H", "length_Å": 1.309, "PBE0_order": 0.25}], "forming": [{"bond": "H–H", "length_Å": 1.029, "PBE0_order": 0.31}], "atoms_Å": "O 0.000 0.000 0.000; C 0.407 0.661 -0.870; H -0.601 0.989 -1.823; O 1.397 1.243 -1.364; H 0.309 1.397 -2.076"}}, "forward_rate_at_300_°C": {"log10_per_s_in_100_Pa_of_N2": {"ωB97M-V": -13.9, "PBE0-D3(BJ)": -12.8, "r²SCAN-D4": -11.8, "ωB97M(2)": -14.0, "CCSD(T)": -14.2}, "in_ωB97M-V": {"at_high_pressure": {"log10_per_s": -13.0, "Arrhenius_energy_kJ_per_mol": 291, "log10_of_the_prefactor_per_s": 13.5}, "log10_of_the_share_of_10_Pa_of_this_reactant_that_this_step_alone_would_split_at_equilibrium": 0.0}}}, {"reaction": "HCOOH → COOH + H", "how": "a covalent bond breaks", "products_less_the_molecule": {"enthalpy_at_298_K_kJ_per_mol": {"ωB97M-V": 410.9, "PBE0-D3(BJ)": 398.0, "r²SCAN-D4": 394.1, "ωB97M(2)": 411.1, "CCSD(T)": 411.0}, "agreement": "They agree on its sign, and span 17 kJ/mol, or 4% of ωB97M-V's.", "the_same_in_plane_waves": {"rev-vdW-DF2": 402.5, "r²SCAN+rVV10": 393.5, "optB88-vdW": 399.1, "RPBE": 379.9}, "PBE0-D3(BJ)_entropy_at_298_K_and_1_bar_J_per_mol_K": 118}, "ceiling_on_the_forward_rate_at_300_°C": {"log10_per_s_in_100_Pa_of_N2": {"ωB97M-V": -23.6, "PBE0-D3(BJ)": -22.5, "r²SCAN-D4": -22.2, "ωB97M(2)": -23.6, "CCSD(T)": -23.6}, "in_ωB97M-V": {"at_high_pressure": {"log10_per_s": -20.6, "Arrhenius_energy_kJ_per_mol": 413, "log10_of_the_prefactor_per_s": 17.1}, "log10_of_the_share_of_10_Pa_of_this_reactant_that_this_step_alone_would_split_at_equilibrium": -13.6}}}, {"reaction": "HCOOH → HCO + OH", "how": "a covalent bond breaks", "products_less_the_molecule": {"enthalpy_at_298_K_kJ_per_mol": {"ωB97M-V": 456.2, "PBE0-D3(BJ)": 454.8, "r²SCAN-D4": 446.6, "ωB97M(2)": 457.5, "CCSD(T)": 451.1}, "agreement": "They agree on its sign, and span 11 kJ/mol, or 2% of ωB97M-V's.", "the_same_in_plane_waves": {"rev-vdW-DF2": 466.2, "r²SCAN+rVV10": 448.8, "optB88-vdW": 454.0, "RPBE": 431.1}, "spin–orbit_shift_within_those_kJ_per_mol (only degenerate radicals' and atoms' first-order lowering)": -0.8, "PBE0-D3(BJ)_entropy_at_298_K_and_1_bar_J_per_mol_K": 160}, "ceiling_on_the_forward_rate_at_300_°C": {"log10_per_s_in_100_Pa_of_N2": {"ωB97M-V": -27.3, "PBE0-D3(BJ)": -27.1, "r²SCAN-D4": -26.4, "ωB97M(2)": -27.4, "CCSD(T)": -26.8}, "in_ωB97M-V": {"at_high_pressure": {"log10_per_s": -23.1, "Arrhenius_energy_kJ_per_mol": 457, "log10_of_the_prefactor_per_s": 18.6}, "log10_of_the_share_of_10_Pa_of_this_reactant_that_this_step_alone_would_split_at_equilibrium": -14.6}}}], "these_channels_together": {"conditions": "10 Pa of the vapour in 100 Pa of N2. In ωB97M-V at 300 °C the fastest is HCOOH → H2O + CO, which has the rate of its saddle. It's for single molecules, with no oligomer counted.", "fastest_of_them_at_300_°C": {"ωB97M-V": "HCOOH → H2O + CO", "PBE0-D3(BJ)": "HCOOH → CO2 + H2", "r²SCAN-D4": "HCOOH → CO2 + H2", "ωB97M(2)": "HCOOH → H2O + CO", "CCSD(T)": "HCOOH → H2O + CO"}, "log10_of_the_forward_rate_per_s": {"100 °C": {"ωB97M-V": -26.7, "PBE0-D3(BJ)": -26.2, "r²SCAN-D4": -24.4, "ωB97M(2)": -26.4, "CCSD(T)": -26.6}, "200 °C": {"ωB97M-V": -18.4, "PBE0-D3(BJ)": -18.0, "r²SCAN-D4": -16.7, "ωB97M(2)": -18.3, "CCSD(T)": -18.4}, "300 °C": {"ωB97M-V": -13.1, "PBE0-D3(BJ)": -12.8, "r²SCAN-D4": -11.7, "ωB97M(2)": -13.0, "CCSD(T)": -13.1}, "400 °C": {"ωB97M-V": -9.4, "PBE0-D3(BJ)": -9.1, "r²SCAN-D4": -8.2, "ωB97M(2)": -9.3, "CCSD(T)": -9.3}}, "spread_across_methods_in_powers_of_ten": {"100 °C": 2.3, "200 °C": 1.8, "300 °C": 1.4, "400 °C": 1.2}, "°C_at_which_the_forward_rate_reaches_0.01_per_s": {"ωB97M-V": 765, "PBE0-D3(BJ)": 755, "r²SCAN-D4": 710, "ωB97M(2)": 765, "CCSD(T)": 770}, "°C_at_which_HCOOH → H2O + CO_alone_would_split_1%_of_10_Pa_of_its_reactant_at_equilibrium": {"ωB97M-V": "under 25", "PBE0-D3(BJ)": "under 25", "r²SCAN-D4": "under 25", "ωB97M(2)": "under 25", "CCSD(T)": "under 25"}}, "species": [{"species": "HCOOH", "spin_in_ωB97M-V": "singlet", "in_PBE0-D3(BJ)": {"bond_lengths_Å": {"C–O": [1.19, 1.33], "C–H": [1.1], "O–H": [0.97]}, "dipole_moment_D": 1.57, "highest_filled_level_eV": -8.6, "orbital_gap_eV": 8.31, "zero_point_energy_kJ_per_mol": 89.4, "entropy_at_298_K_J_per_mol_K": 248, "atoms_Å": "O 0.000 0.000 0.000; C -0.038 0.029 -1.193; H -0.725 -0.559 -1.816; O 0.747 0.780 -1.969; H 1.335 1.281 -1.387"}}, {"species": "H", "spin_in_ωB97M-V": "doublet"}, {"species": "COOH", "spin_in_ωB97M-V": "doublet", "in_PBE0-D3(BJ)": {"bond_lengths_Å": {"C–O": [1.17, 1.33], "O–H": [0.96]}, "atoms_Å": "O 0.000 0.000 0.000; C -0.710 -0.754 -0.552; O -1.945 -1.104 -0.203; H -2.278 -1.740 -0.845"}}, {"species": "HCO", "spin_in_ωB97M-V": "doublet", "in_PBE0-D3(BJ)": {"bond_lengths_Å": {"C–H": [1.12], "C–O": [1.17]}, "atoms_Å": "C 0.000 0.000 0.000; H 0.622 0.402 -0.844; O -0.229 -1.132 0.178"}}, {"species": "OH", "spin_in_ωB97M-V": "doublet", "in_PBE0-D3(BJ)": {"bond_lengths_Å": {"O–H": [0.97]}, "atoms_Å": "O 0.000 0.000 0.000; H 0.779 0.576 -0.068"}}, {"species": "CO", "spin_in_ωB97M-V": "singlet", "in_PBE0-D3(BJ)": {"bond_lengths_Å": {"C–O": [1.12]}, "atoms_Å": "C 0.000 0.000 0.000; O -1.112 0.001 -0.160"}}, {"species": "H2O", "spin_in_ωB97M-V": "singlet", "in_PBE0-D3(BJ)": {"bond_lengths_Å": {"O–H": [0.96]}, "atoms_Å": "O 0.000 0.000 0.000; H 0.387 0.225 -0.847; H -0.106 -0.952 -0.023"}}, {"species": "H2", "spin_in_ωB97M-V": "singlet", "in_PBE0-D3(BJ)": {"bond_lengths_Å": {"H–H": [0.74]}, "atoms_Å": "H 0.000 0.000 0.000; H -0.017 0.678 -0.309"}}, {"species": "CO2", "spin_in_ωB97M-V": "singlet", "in_PBE0-D3(BJ)": {"bond_lengths_Å": {"C–O": [1.16]}, "atoms_Å": "O 0.000 0.000 0.000; C -0.022 -1.102 -0.351; O -0.045 -2.204 -0.701"}}], "relaxed_again_in_plane_waves": {"method": "From the same search, relaxed in rev-vdW-DF2 with the spin held, and with vibrations by finite differences. Its entropy is harmonic, at 1 bar, with softer modes raised to 50 cm⁻¹.", "species": [{"species": "HCOOH", "in_rev-vdW-DF2": {"spin": "singlet", "entropy_at_298_K_J_per_mol_K": 249, "wavenumbers_cm⁻¹_(imaginary_as_negative)": "606 674 1000 1079 1258 1352 1756 2948 3578"}}]}, "run_times": ["search over shapes, conformers and spins, with the learned potential OrbMol-v2, 8 runs (2 to 5 atoms): 9 to 19 s each on 4 vCPUs (AMD EPYC, Intel Xeon).", "rev-vdW-DF2 relaxations and vibrations in plane waves, in the DFT code (5 atoms): 192 s on 8 vCPUs (AMD EPYC).", "single points in four functionals in plane waves, in the DFT code, 12 runs (1 to 5 atoms): 37 to 71 s each on 8 vCPUs (AMD EPYC).", "PBE0-D3(BJ) relaxations and vibrations, in the DFT code, 9 runs (1 to 5 atoms): 3 to 20 s each on 4 vCPUs (AMD EPYC).", "single points in four functionals, with PBE0's charges and bond orders, in the DFT code, 11 runs (1 to 5 atoms): 4 to 13 s each on 4 vCPUs (AMD EPYC).", "survey of the ways to fall apart, with the learned potential OrbMol-v2 (5 atoms): 15 s on 4 vCPUs (AMD EPYC).", "CCSD(T) in a triple-zeta basis, and MP2 in a quadruple-zeta one, in the DFT code, 11 runs (1 to 5 atoms): 2 to 8 s each on 4 vCPUs (AMD EPYC).", "search for a saddle point, with the learned potential OrbMol-v2, 2 runs (5 atoms): 32 to 40 s each on 4 vCPUs (Intel Xeon).", "PBE0-D3(BJ) saddle search and vibrations, in the DFT code, 2 runs (5 atoms): 25 to 29 s each on 4 vCPUs (AMD EPYC)."]}